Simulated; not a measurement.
{"formula": "LaAu4Zn6", "space_group": "P-6m2", "property": "Bader charges", "method": {"name": "r²SCAN, with Bader's analysis of the density", "program": "our DFT code", "known_error": "In our tests on over 100 crystals, our DFT code's and VASP's mean charges of an element differed by 0.01 e in the median, and by about 0.3 e at most, in perchlorates, where our DFT code's match a calculation with all the electrons."}, "notes": ["Sites are numbered by element in the order of the structure's list, and are given only where an element's atoms differ by 0.05 e or more.", "A Bader charge is not an oxidation state: in a salt it's usually smaller, and in an alloy it also counts how the atoms share the space.", "Our own script averages the atoms' charges, and gives any maximum of the density on a bond between two like atoms of a non-metal or metalloid to those atoms.", "Electrons between the atoms, as in an electride, count as an atom's unless the density has a maximum there.", "The values leave out spin–orbit coupling."], "values": {"mean_charges_e": {"La": 1.7, "Au": -1.0, "Zn": 0.38}, "charges_of_unlike_sites_e": {"Au1": -1.09, "Au2": -0.97, "Zn1": 0.41, "Zn2": 0.35}, "mean_basin_volumes_Å3": {"La": 22.4, "Au": 23.3, "Zn": 13.7}}, "structure": {"cell": {"a": 7.326, "c": 4.256}, "sites": [["La", "1a", 0, 0, 0], ["Au", "1c", "1/3", "2/3", 0], ["Au", "3k", 0.8021, 0.1979, 0.5], ["Zn", "3j", 0.5391, 0.4609, 0], ["Zn", "3k", 0.208, 0.792, 0.5]], "relaxed_in": "r²SCAN", "starting_structure": "a calculated one from the Alexandria database"}, "ground_state": {"method": "r²SCAN", "program": "our DFT code", "energy_above_hull_meV_per_atom": 10, "magnetic_order": "none"}, "run_times": {"this_property": ["Our DFT code, r²SCAN single point with Bader charges (11 atoms, 588 k-points): 53 s on 4 vCPUs (AMD EPYC)."]}}